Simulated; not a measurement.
{"formula": "Tl2OsF6", "space_group": "P-3m1", "property": "relaxed structure and formation energy", "method": {"name": "r²SCAN", "program": "our DFT code", "known_error": "On oxides and halides in our tests, it missed measured formation enthalpies by 0.07 eV per atom and volumes by 1% on average. Its competing phases and elements may have used any of our builds. Put on one zero, their energies agreed within 0.13 meV per atom in nine of ten, but about one magnetic run in fifty ended in another state."}, "notes": ["A learned potential took the relaxation's first steps, and DFT finished it. No distortion of lower symmetry was looked for, except any that an order of spins or orbitals brings, so the crystal may be unstable against one.", "The values with spin–orbit coupling rest on a further run, with no atom moved and the spins started along c. All the others leave it out. In our tests on six compounds, our DFT code and VASP differed by 0.01 eV per atom on average in the coupling's effect on the formation energy.", "The hull is built from a list of measured and predicted phases of these elements, in the same method. Most of those were relaxed by a learned potential and then loosely by DFT, which in a few left the potential's cell as it was.", "In our tests the cohesive energies of 22 transition metals missed by 0.4 eV per atom on average, and a compound carries its elements' errors in proportion.", "Without spin–orbit coupling, which lowers free atoms of Tl, Pb, Bi and Po, the cohesive energy is too high.", "The formation energy is relative to hcp Tl, hcp Os and F₂ molecules.", "Our list of phases has no other structure of this formula, so none was compared.", "Its gap is called direct or indirect in the zone of the magnetic cell, which is twice as large as the crystal's primitive cell and folds its bands.", "With spin–orbit coupling a gap in r²SCAN is usually too narrow, so it needn't be nearer the real one than the gap without.", "The magnetic orders were compared without spin–orbit coupling, which is strong on Os, and can change which is lowest.", "r²SCAN can choose the wrong magnetic order, or give one to a crystal that really has none."], "caution": "Some of these results are doubtful; see the notes after them.", "values": {"formation_energy_eV_per_atom": -1.988, "energy_above_hull_meV_per_atom": 11, "cohesive_energy_eV_per_atom": 3.94, "band_gap_eV": 0.71, "gap_is_direct": true, "least_direct_gap_eV": 0.71, "density_g_per_cm3": 7.98, "volume_Å3_per_atom": 16.48, "magnetic_order": "antiferromagnetic", "kind_of_order_is_decided_in_this_method": false, "net_moment_μB_per_formula_unit": 0.0, "formation_energy_with_spin_orbit_eV_per_atom": -1.947, "band_gap_with_spin_orbit_eV": 0.5, "dimensions_of_bonding": 3, "is_polar": false, "nearest_neighbours_Å": {"Os–F": 1.95, "Tl–F": 2.93}, "neighbours": {"Tl": "12 F (3 at 2.93, 3 at 2.99 and 6 at 3.05 Å) [TlF₁₂ anticuboctahedron]", "Os": "6 F at 1.95 Å [OsF₆ octahedron, angles 84 to 96°]", "F": "1 Os at 1.95 Å and 4 Tl (1 at 2.93, 1 at 2.99 and 2 at 3.05 Å)"}, "shortest_distances_of_other_pairs_Å": {"Tl–Os": 3.76, "Tl–Tl": 4.0}, "lowest_mixture_of_other_formulas": [{"formula": "TlOsF6", "space_group": "R-3", "share_of_atoms": 0.711, "formation_energy_eV_per_atom": -2.106, "structure_is_from": "our own calculations"}, {"formula": "TlF", "space_group": "Pbcm", "share_of_atoms": 0.267, "formation_energy_eV_per_atom": -1.882, "structure_is_from": "the Materials Project"}, {"formula": "Os", "share_of_atoms": 0.022}], "energy_above_that_mixture_meV_per_atom": 11}, "structure": {"cell": {"a": 6.062, "c": 4.66}, "sites": [["Tl", "2d", "1/3", "2/3", 0.2927], ["Os", "1a", 0, 0, 0], ["F", "6i", 0.1594, 0.8406, 0.784]], "relaxed_in": "r²SCAN", "before_relaxation": {"source": "a calculated one, made by putting other elements into a structure from the Materials Project or the Crystallography Open Database and relaxing it with the learned potential PET-OMat", "space_group": "P-3m1", "cell": {"a": 6.137, "c": 4.93}, "sites": [["Tl", "2d", "1/3", "2/3", 0.2845], ["Os", "1a", 0, 0, 0], ["F", "6i", 0.1569, 0.8431, 0.7839]]}}, "notes_on_the_results": {"notes": ["The lowest orders that were compared lie within 1 meV per magnetic atom of each other, so in this method the crystal would order only below about 10 K, if at all, unless other pairs of spins couple more strongly.", "Through its 12 F, Tl shares faces with 8 Tl and 3 Os, and corners with 6 Tl and 3 Os. Through its 6 F, Os shares faces with 6 Tl, and corners with 6 Tl.", "The relaxed crystal is itself among the listed phases, one from Alexandria.", "The magnetic order is undecided, since the lowest states are too close to rank with confidence.", "Spin–orbit coupling changes the gap by at most a third, and on average narrows the direct gaps by under a third of the least one, so the bands are taken not to be inverted by it.", "Without a U, the gap in r²SCAN of a compound with moments on an open d shell can be several times too narrow."]}, "run_times": {"relaxation_and_ground_state": ["Our DFT code, r²SCAN single point, 7 runs: from 8 s (9 atoms, 96 k-points, light settings) to 24 s (18 atoms, 48 k-points, spin-polarised, light settings) on 4 vCPUs (Intel Xeon), summing to 1.7 min.", "Our DFT code, r²SCAN relaxation, 3 runs (spin-polarised): from 7 s (9 atoms, 252 k-points, 2 steps) to 26 s (18 atoms, 126 k-points, 2 steps) on 16 vCPUs (Intel Xeon), summing to 49 s.", "Our DFT code, r²SCAN single point with band energies, 3 runs (18 atoms, spin-polarised): from 10 s (40 k-points, bands at 13 k-points) to 41 s (126 k-points, bands at 149 k-points) on 16 vCPUs (Intel Xeon), summing to 85 s.", "Our DFT code, r²SCAN+SOC single point with band energies, 2 runs (18 atoms, 40 k-points): 61 s (bands at 13 k-points) and 67 s (with a search for the band edges over many further k-points) on 16 vCPUs (Intel Xeon).", "Together these used 77 vCPU-minutes."]}}